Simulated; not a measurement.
{"formula": "Cu3Au8Al2", "space_group": "Cmmm", "property": "Bader charges", "method": {"name": "r²SCAN, with Bader's analysis of the density", "program": "our DFT code", "known_error": "In our tests on over 100 crystals, our DFT code's and VASP's mean charges of an element differed by 0.01 e in the median, and by about 0.3 e at most, in perchlorates, where our DFT code's match a calculation with all the electrons."}, "notes": ["Sites are numbered by element in the order of the structure's list, and are given only where an element's atoms differ by 0.05 e or more.", "A Bader charge is not an oxidation state: in a salt it's usually smaller, and in an alloy it also counts how the atoms share the space.", "Our own script averages the atoms' charges, and gives any maximum of the density on a bond between two like atoms of a non-metal or metalloid to those atoms.", "Electrons between the atoms, as in an electride, count as an atom's unless the density has a maximum there.", "The values leave out spin–orbit coupling."], "values": {"mean_charges_e": {"Cu": 0.35, "Au": -0.65, "Al": 2.08}, "charges_of_unlike_sites_e": {"Au1": -0.75, "Au2": -0.56, "Au3": -0.65}, "mean_basin_volumes_Å3": {"Cu": 11.0, "Au": 22.2, "Al": 5.6}}, "structure": {"cell": {"a": 8.413, "b": 12.688, "c": 4.148}, "sites": [["Cu", "2a", 0, 0, 0], ["Cu", "4h", 0.2393, 0, 0.5], ["Au", "4j", 0, 0.1361, 0.5], ["Au", "4j", 0, 0.3822, 0.5], ["Au", "8p", 0.251, 0.1286, 0], ["Al", "4i", 0, 0.2557, 0]], "relaxed_in": "r²SCAN", "starting_structure": "a calculated one from the Alexandria database"}, "ground_state": {"method": "r²SCAN", "program": "our DFT code", "energy_above_hull_meV_per_atom": 60, "magnetic_order": "none"}, "run_times": {"this_property": ["Our DFT code, r²SCAN single point with Bader charges (13 atoms, 384 k-points): 28 s on 16 vCPUs (Intel Xeon)."]}}